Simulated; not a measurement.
{"formula": "Nb2Co2InSb", "space_group": "I-42d", "property": "Seebeck coefficient against doping and temperature", "of": {"carriers": "electrons"}, "method": {"name": "Boltzmann equation at a constant relaxation time, on HSE06's bands with spin–orbit coupling, as our own script fitted them to its levels and r²SCAN's", "program": "The DFT code and BoltzTraP2 26.3.1", "known_error": "In our tests on 16 doped crystals with gaps under 1 eV in r²SCAN, it missed 66 measured coefficients by 20 μV/K in the median, and nine in ten by under 70."}, "notes": ["BoltzTraP2 interpolated the bands from 100 k-points that symmetry leaves distinct, and misses further points near the edges by about 3 meV.", "In an intermetallic compound of a transition metal, HSE06 can make the gap far too wide.", "Each mass is that of one parabolic band with as many electrons and the same conductivity or Seebeck coefficient. Those are of the electrons alone, and count the undoped crystal's own among them.", "The values without an axis are for grains of all orientations side by side.", "While one sign of carrier conducts, the coefficient depends on how the relaxation time changes with energy, and not on its length. The second set of values has scattering in proportion to the density of states, which in doped crystals missed measurements by more, nearly always falling short, and sometimes had the wrong sign.", "Doping only moves the Fermi level in the static crystal's bands, which is crude at 10²¹ per cm³. Phonon drag and polarons are left out, and whether the crystal can be so doped or so heated isn't calculated.", "The remaining notes are on the crystal's structure and ground state.", "In an intermetallic compound, boride, carbide or silicide of a transition metal, the gap in r²SCAN can be too wide as well as too narrow."], "caution": "Some of these results are doubtful; see the notes after them.", "values": {"net_doping_per_cm3": [1e+18, 1e+19, 1e+20, 1e+21], "seebeck_coefficient_microvolt_per_K": {"300 K": [-556, -362, -191, -59], "600 K": [-670, -473, -280, -112], "900 K": [-364, -523, -334, -155]}, "seebeck_coefficient_with_scattering_by_density_of_states_microvolt_per_K": {"300 K": [-441, -249, -107, -34], "600 K": [-577, -383, -203, -69], "900 K": [51, -430, -262, -100]}, "seebeck_coefficient_by_axis_microvolt_per_K": {"a": {"300 K": [-549, -355, -186, -62], "600 K": [-668, -471, -279, -117], "900 K": [-278, -524, -338, -161]}, "c": {"300 K": [-574, -379, -202, -52], "600 K": [-674, -476, -281, -101], "900 K": [-604, -523, -328, -143]}}, "conductivity_over_relaxation_time_1e18_per_ohm_m_s": {"300 K": [0.03, 0.3, 2.8, 26], "600 K": [0.027, 0.27, 2.7, 25], "900 K": [0.041, 0.26, 2.5, 23]}, "conductivity_over_relaxation_time_by_axis_1e18_per_ohm_m_s": {"a": {"300 K": [0.032, 0.31, 2.9, 26], "600 K": [0.028, 0.28, 2.7, 25], "900 K": [0.046, 0.26, 2.6, 24]}, "c": {"300 K": [0.026, 0.26, 2.7, 27], "600 K": [0.026, 0.26, 2.6, 24], "900 K": [0.033, 0.24, 2.4, 22]}}, "undoped_seebeck_coefficient_microvolt_per_K": {"600 K": 234, "900 K": 112}, "undoped_seebeck_coefficient_with_scattering_by_density_of_states_microvolt_per_K": {"600 K": 620, "900 K": 385}, "undoped_seebeck_coefficient_by_axis_microvolt_per_K": {"a": {"600 K": 364, "900 K": 214}, "c": {"600 K": -413, "900 K": -383}}, "undoped_conductivity_over_relaxation_time_1e18_per_ohm_m_s": {"600 K": 0.001, "900 K": 0.036}, "undoped_conductivity_over_relaxation_time_by_axis_1e18_per_ohm_m_s": {"a": {"600 K": 0.0013, "900 K": 0.045}, "c": {"600 K": 0.0005, "900 K": 0.019}}, "undoped_carriers_of_each_sign_per_cm3": {"600 K": 1.3e+16, "900 K": 5.6e+17}, "fermi_level_above_the_conduction_band_bottom_eV": {"300 K": [-0.09, -0.03, 0.04, 0.19], "600 K": [-0.26, -0.14, -0.01, 0.18], "900 K": [-0.43, -0.26, -0.08, 0.15]}, "conductivity_mass_in_electron_masses": {"300 K": [0.95, 0.95, 0.99, 1.1], "600 K": [1.0, 1.0, 1.0, 1.1], "900 K": [1.1, 1.1, 1.1, 1.2]}, "seebeck_mass_in_electron_masses": {"300 K": [1.6, 1.7, 1.9, 2.0], "600 K": [2.0, 2.0, 2.0, 2.1], "900 K": [2.1, 2.1, 2.1, 2.1]}, "highest_power_factor_over_relaxation_time_1e10_W_per_m_K2_s": {"300 K": 12, "600 K": 32, "900 K": 57}, "doping_at_that_power_factor_per_cm3": {"300 K": 3e+20, "600 K": 6e+20, "900 K": 1e+21}, "seebeck_coefficient_at_that_power_factor_microvolt_per_K": {"300 K": -116, "600 K": -144, "900 K": -155}, "gap_of_these_bands_eV": 0.89}, "structure": {"cell": {"a": 5.924, "c": 11.856}, "sites": [["Nb", "8c", 0, 0, 0.2473], ["Co", "8d", 0.2622, 0.25, 0.125], ["In", "4a", 0, 0, 0], ["Sb", "4b", 0, 0, 0.5]], "relaxed_in": "r²SCAN", "starting_structure": "a calculated one from the Open Quantum Materials Database"}, "ground_state": {"method": "r²SCAN", "program": "dft", "energy_above_hull_meV_per_atom": 0, "magnetic_order": "none"}, "notes_on_the_results": {"notes": ["The bands are r²SCAN's, corrected by a fit to HSE06's own levels at 35 k-points. Near the edges the fit misses a point that is left out of it by about 8 meV, on average.", "The bands have a gap of 0.89 eV, against a gap of 0.76 eV in r²SCAN with spin–orbit coupling. HSE06 was made self-consistent on a thin k-mesh, which can widen a narrow gap by about 0.05 eV.", "Within 0.3 eV of their bottom, the conduction bands have minima at Γ (one valley) and at the zone-boundary point k = (0, 0, 1) (one valley, shared by 2 bands, 0.04 eV higher). Here k is in the reciprocal axes of the conventional cell. Valleys with a barrier of under 15 meV between them count as one.", "The undoped crystal's own electrons and holes change the coefficient by 10 μV/K or more up to 10¹⁸ per cm³ at 900 K, and the second set's often at heavier doping and lower temperature too. Those values hang on the gap, and on giving electrons and holes the same relaxation time.", "The undoped values hang on the gap, and the coefficient above all on the assumption that electrons and holes have the same relaxation time. At 600 K they hold only for a perfect crystal, since a real one's defects can outnumber so few carriers. At 300 K the gap is too wide for the sums to give them.", "The highest power factor is sought among the dopings of 10¹⁷ to 10²¹ per cm³ that give the coefficient the carriers' own sign, and leave the Fermi level within 0.5 eV of the gap. At 900 K it is still rising at one of those limits."]}, "run_times": {"this_property": ["r²SCAN+SOC single point with band energies, 4 runs (12 atoms, 5×5×5 k-mesh): from 19 s (bands at 5 k-points) to 56 s (bands at 73 k-points) on 16 vCPUs (AMD EPYC), summing to 2.3 min.", "Gaussian-process model of a hybrid's correction to the bands, 3 runs: 2 to 3 s each on 4 vCPUs (AMD EPYC), summing to 7 s.", "HSE06+SOC single point with band energies, 2 runs (12 atoms, 16 k-points, light settings): 3.3 min (bands at 12 k-points) and 5.1 min (bands at 18 k-points) on 16 vCPUs (AMD EPYC).", "BoltzTraP2, band interpolation and Boltzmann transport (12 atoms, 32 bands, 100 irreducible k-points): 12 s on 4 vCPUs (AMD EPYC).", "BoltzTraP2, band interpolation and search for valleys (12 atoms, 32 bands, 100 irreducible k-points): 4 s on 4 vCPUs (AMD EPYC).", "Together these used 2.9 vCPU-hours."]}}